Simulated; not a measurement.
{"molecule": "OsF6", "what": "How osmium hexafluoride ionises, takes up an electron and breaks into ions, in the gas", "formula": "F6Os", "about": "Each species is calculated as one molecule in vacuum, in its lowest form found. Molecules are chosen to fill series, and some have never been made.", "series": ["The ions of MF6, in the gas", "The ions of OsFₙ, in the gas", "Ions by the loss of F from MF6, in the gas", "Ions by the loss of F from OsFₙ, in the gas"], "method": {"program": "PySCF 2.15.1, with density fitting. Our own code converges most of its orbitals, by direct minimisation, moves the atoms, and does some of its sums in a faster order.", "structures": "Relaxed in ωB97X-D3(BJ) and def2-TZVP (def2-SVP on C and H past 12 atoms), with core potentials beyond Kr, and with diffuse s and p functions for an anion. Differences of its forces gave the harmonic vibrations. Hirshfeld's charges and spins rest on spherical, spin-restricted Hartree–Fock atoms in their ground configurations, with fractional fillings.", "search": "A neutral's shapes, conformers and spins were searched with the learned potential OrbMol-v2, and then with DFT. Each ion was relaxed in its likely spins, first in def2-SVP, from the neutral's structure, from forms that the potential proposed and, with up to 8 atoms, from stretched and bent ones. It's the lowest form that any start reached, even if its bonds changed. Other isomers weren't searched for, and may lie lower.", "energies": "Differences of single points on those structures, with all electrons and scalar relativity (X2C), in x2c-TZVPPall with diffuse s, p and d functions (on H, x2c-TZVPall with a diffuse s). Each electronic state is the lowest found in ωB97X-D3(BJ), and the other methods start from it. Open shells are unrestricted, and so is a singlet where that was found to lower it. The main method is ωB97M-V, whose VV10 term is added after convergence, and B2GP-PLYP is a double hybrid. Each species has the spin that is lowest in ωB97M-V, unless all three other functionals put another lower. PBE0, and r²SCAN more so, tend to spread a hole or an extra electron too widely, which makes such ions too stable. An anion counts only if it holds its electron, in ωB97M-V and at its own structure, since the energy of one that doesn't depends on the basis.", "shared_terms": "Every method's value includes the same spin–orbit shift, from two-component X2C with Boettger's screening, in a split-valence basis, with 30% exact and 70% non-collinear Slater exchange, whose spin part is scaled where a transition metal's spin would otherwise change. In tests that scaling itself lowered a state by up to 0.14 eV (2% of an ionisation energy), and which states had it isn't recorded. The shift can also miss much of a degenerate level's lowering, which matters most in small radicals of heavy metals. Adiabatic values and thresholds are for 0 K, with the same unscaled zero-point energies. Vertical ones have none. An affinity is positive where the anion lies below the neutral."}, "checks_against_measurements": ["On 24 measured vertical ionisation energies of transition metals' compounds (d⁰ and d¹⁰ halides and oxides, metallocenes and two carbonyls), ωB97M-V is off by a mean of 0.22 eV (2.3%), which passes the limit of 5% that was set beforehand, as do its trends. It had no case like this one, so this counts as unchecked.", "On 23 measured adiabatic ionisation energies of transition metals' compounds (small oxides, carbonyls, Cp compounds and three monofluorides), ωB97M-V is off by a mean of 0.22 eV (2.9%), which passes the limit of 5% that was set beforehand, as do its trends. It had no case like this one, so this counts as unchecked.", "On 36 measured adiabatic electron affinities of transition metals' compounds (mostly oxides and carbonyls, with only two halides), ωB97M-V is off by a mean of 0.20 eV (9.8%), which passes the limit of 12% that was set beforehand, as do its trends. It had no case like this one, so this counts as unchecked.", "On 14 measured vertical detachment energies (two thirds of them of metal halides' closed-shell anions), ωB97M-V is off by a mean of 0.13 eV (2.7%), but that is too few to judge. It gave no value for 1 more. Its mean signed error is -2.0%, and its largest is 0.22 eV. Its differences between related molecules are 17% off, and 5 of the 5 that are clearly not zero have the right sign. The other methods' mean errors are PBE0-D3(BJ) 11.1% on 14, r²SCAN-D4 15.0% on 14, B2GP-PLYP-D3(BJ) 5.4% on 14, CCSD(T) 1.2% on 14.", "On 16 measured thresholds of dissociative ionisation (of halomethanes, three hydrides and three carbonyls), ωB97M-V is off by a mean of 0.25 eV (2.1%), which passes the limit of 3% that was set beforehand, as do its trends. It had no case like this one, so this counts as unchecked.", "Vertical affinities and the other thresholds have no check of their own."], "check_of_the_search": "120 of these molecules, of up to 25 atoms, were drawn at random and calculated again from other starts, with twice the search. Of 63 main-group ones, 59 kept their ionisation energies and adiabatic affinity within 0.05 eV (about 0.5% of an ionisation energy), and in 1 a value changed by over 0.2 eV or only one search found the ion. Of 57 with a transition metal, 54 kept their ionisation energies and adiabatic affinity within 0.05 eV (about 0.5% of an ionisation energy), and in none a value changed by over 0.2 eV or only one search found the ion.", "check_in_a_second_code": "Psi4 1.11 repeated ωB97M-V's single points for 56 small molecules drawn at random, from its own first guess and with no search for the electronic state. Of 99 adiabatic ionisation energies and affinities, 88 agree within 0.02 eV (about 0.2% of an ionisation energy, or 1% of an affinity), and 9 differ by over 0.1 eV. In 8 of those Psi4's total energies are the higher, as they would be if it stopped in a higher state. The median difference is 0.3 meV. ", "doubts": ["Some of these results are doubtful; see the notes after them."], "ionisation": {"vertical_ionisation_energy": {"eV": {"ωB97M-V": 12.74, "PBE0-D3(BJ)": 12.42, "r²SCAN-D4": 11.77, "B2GP-PLYP-D3(BJ)": 11.98}, "agreement": "They agree on its sign, and span 0.97 eV (8% of ωB97M-V's).", "of_which_eV": {"spin–orbit": 0.08}}, "adiabatic_ionisation_energy": {"eV": {"ωB97M-V": 12.52, "PBE0-D3(BJ)": 12.24, "r²SCAN-D4": 11.76, "B2GP-PLYP-D3(BJ)": 12.01}, "agreement": "They agree on its sign, and span 0.76 eV (6% of ωB97M-V's).", "of_which_eV": {"zero-point": 0.07, "spin–orbit": 0.08}}, "the_ion's_relaxation_from_the_neutral's_structure_in_ωB97M-V_eV": -0.29, "the_orbital_that_is_emptied_in_ωB97M-V": {"percent_on": {"Os 5d": 52, "F 2p": 45}, "rms_radius_Å": 1.4, "without_that_electron_it_is_a": "doublet"}}, "attachment": {"vertical_electron_affinity": {"eV": {"ωB97M-V": 5.34, "PBE0-D3(BJ)": 5.07, "r²SCAN-D4": 4.52, "B2GP-PLYP-D3(BJ)": 5.11}, "agreement": "They agree on its sign, and span 0.82 eV (15% of ωB97M-V's).", "of_which_eV": {"spin–orbit": -0.19}}, "adiabatic_electron_affinity": {"eV": {"ωB97M-V": 5.63, "PBE0-D3(BJ)": 5.32, "r²SCAN-D4": 4.87, "B2GP-PLYP-D3(BJ)": 5.4}, "agreement": "They agree on its sign, and span 0.76 eV (13% of ωB97M-V's).", "of_which_eV": {"zero-point": -0.02, "spin–orbit": -0.21}}, "anion's_vertical_detachment_energy": {"eV": {"ωB97M-V": 6.1, "PBE0-D3(BJ)": 5.78, "r²SCAN-D4": 5.16, "B2GP-PLYP-D3(BJ)": 5.73}, "agreement": "They agree on its sign, and span 0.94 eV (15% of ωB97M-V's).", "of_which_eV": {"spin–orbit": -0.2}}, "the_ion's_relaxation_from_the_neutral's_structure_in_ωB97M-V_eV": -0.33, "the_extra_electron's_orbital_in_the_relaxed_anion_in_ωB97M-V": {"percent_on": {"Os 5d": 57, "F 2p": 40}, "rms_radius_Å": 1.4, "without_that_electron_it_is_a": "triplet"}}, "breaking": {"a_threshold_is": "The least energy that an electron has to bring, for two parts at rest in their lowest forms. An ion can appear later than that, since no barrier or rate of breaking is calculated, and attachment happens only at the molecule's resonances, which aren't calculated either. A negative threshold means that the step gives out energy. To break a bond into neutrals or an ion pair, an electron usually has to excite the molecule first, which can take several eV more than the energy given. Only the breaks that are listed were calculated, and another, such as one within a ligand or the loss of H2 or HX, may need less.", "breaks": [{"parts": [{"species": "OsF5", "name": "osmium pentafluoride", "spins": {"OsF5": "quartet", "OsF5⁺": "triplet", "OsF5⁻": "quintet"}, "in_ωB97M-V_eV": {"adiabatic ionisation energy": 11.3, "adiabatic electron affinity": 4.15}}, {"species": "F", "name": "fluorine atom", "spins": {"F": "doublet", "F⁺": "triplet", "F⁻": "singlet"}, "in_ωB97M-V_eV": {"adiabatic ionisation energy": 17.43, "adiabatic electron affinity": 3.34}}], "thresholds": [{"bond dissociation energy at 0 K": "OsF6 → OsF5 + F", "eV": {"ωB97M-V": 3.26, "PBE0-D3(BJ)": 3.39, "r²SCAN-D4": 3.96, "B2GP-PLYP-D3(BJ)": 3.43}, "agreement": "They agree on its sign, and span 0.70 eV (21% of ωB97M-V's).", "of_which_eV": {"zero-point": -0.04, "spin–orbit": 0.16}}, {"dissociative ionisation": "e⁻ + OsF6 → OsF5⁺ + F + 2 e⁻", "eV": {"ωB97M-V": 14.56, "PBE0-D3(BJ)": 14.47, "r²SCAN-D4": 14.69, "B2GP-PLYP-D3(BJ)": 14.5}, "agreement": "They agree on its sign, and span 0.22 eV (2% of ωB97M-V's).", "of_which_eV": {"zero-point": 0.0, "spin–orbit": 0.15}, "dissociation_energy_of_OsF6⁺_into_these_in_ωB97M-V_eV": 2.04}, {"dissociative ionisation": "e⁻ + OsF6 → OsF5 + F⁺ + 2 e⁻", "eV": {"ωB97M-V": 20.69, "PBE0-D3(BJ)": 20.82, "r²SCAN-D4": 21.48, "B2GP-PLYP-D3(BJ)": 20.8}, "agreement": "They agree on its sign, and span 0.79 eV (4% of ωB97M-V's).", "of_which_eV": {"zero-point": -0.04, "spin–orbit": 0.16}, "dissociation_energy_of_OsF6⁺_into_these_in_ωB97M-V_eV": 8.18}, {"dissociative attachment": "e⁻ + OsF6 → OsF5⁻ + F", "eV": {"ωB97M-V": -0.89, "PBE0-D3(BJ)": -0.56, "r²SCAN-D4": 0.22, "B2GP-PLYP-D3(BJ)": -0.62}, "agreement": "They disagree on its sign, and span 1.11 eV (125% of ωB97M-V's).", "of_which_eV": {"zero-point": -0.08, "spin–orbit": 0.08}, "dissociation_energy_of_OsF6⁻_into_these_in_ωB97M-V_eV": 4.74}, {"dissociative attachment": "e⁻ + OsF6 → OsF5 + F⁻", "eV": {"ωB97M-V": -0.07, "PBE0-D3(BJ)": 0.17, "r²SCAN-D4": 0.67, "B2GP-PLYP-D3(BJ)": 0.07}, "agreement": "They disagree on its sign, and span 0.74 eV (1057% of ωB97M-V's).", "of_which_eV": {"zero-point": -0.04, "spin–orbit": 0.16}, "dissociation_energy_of_OsF6⁻_into_these_in_ωB97M-V_eV": 5.56}, {"ion pair": "e⁻ + OsF6 → OsF5⁺ + F⁻ + e⁻", "eV": {"ωB97M-V": 11.22, "PBE0-D3(BJ)": 11.25, "r²SCAN-D4": 11.4, "B2GP-PLYP-D3(BJ)": 11.15}, "agreement": "They agree on its sign, and span 0.25 eV (2% of ωB97M-V's).", "of_which_eV": {"zero-point": 0.0, "spin–orbit": 0.15}}]}], "notes": ["In ωB97M-V the lowest dissociative ionisation here is e⁻ + OsF6 → OsF5⁺ + F + 2 e⁻, at 14.56 eV. It's the lowest in the other methods too.", "In ωB97M-V the lowest dissociative attachment here is e⁻ + OsF6 → OsF5⁻ + F, at -0.89 eV. It's the lowest in the other methods too."]}, "structures": [{"species": "OsF6", "spin": "triplet", "⟨S²⟩_in_ωB97M-V": 2.01, "spins_relaxed": ["singlet", "triplet"], "electronic_energies_of_other_low_spins_over_this_one_eV": {"singlet": {"ωB97M-V": 0.31, "PBE0-D3(BJ)": 0.32, "r²SCAN-D4": 0.3, "B2GP-PLYP-D3(BJ)": 0.32, "note": "This is a mixture of spins (⟨S²⟩ is 1.00 in ωB97M-V), so the pure singlet's gap may differ much. It's probably about twice as large."}}, "starts_relaxed": {"by the learned potential": 34, "by DFT": 10}, "in_ωB97X-D3(BJ)": {"parts": [{"part": "Os", "count": 1, "Hirshfeld_charge_e": 0.88, "Hirshfeld_spin": 1.37}, {"part": "F", "count": 6, "distances_Å": {"Os–F": 1.829}, "Hirshfeld_charge_e": -0.14, "Hirshfeld_spin": 0.1}], "angles_degrees": {"F–Os–F": [89, 91, 180]}, "zero_point_energy_eV": 0.348, "harmonic_wavenumbers_cm⁻¹": "28i 108 158 163 222 271 289 291 293 394 458 730 734 742 766", "atoms_Å": "Os 0.000 0.000 0.000; F 0.651 -1.200 -1.217; F 1.207 1.227 -0.614; F -0.651 1.198 1.218; F 1.181 -0.586 1.275; F -1.211 -1.225 0.613; F -1.179 0.588 -1.275"}}, {"species": "OsF6⁺", "spin": "doublet", "⟨S²⟩_in_ωB97M-V": 0.75, "spins_relaxed": ["doublet", "quartet"], "starts_relaxed": {"by the learned potential": 20, "by DFT": 7}, "in_ωB97X-D3(BJ)": {"parts": [{"part": "Os", "count": 1, "Hirshfeld_charge_e": 1.11, "Hirshfeld_spin": 0.64}, {"part": "F", "count": 4, "distances_Å": {"Os–F": 1.798}, "Hirshfeld_charge_e": -0.03, "Hirshfeld_spin": 0.1}, {"part": "F", "count": 2, "distances_Å": {"Os–F": 1.769}, "Hirshfeld_charge_e": 0.01, "Hirshfeld_spin": -0.02}], "angles_degrees": {"F–Os–F": [90, 180]}, "zero_point_energy_eV": 0.418, "harmonic_wavenumbers_cm⁻¹": "115 173 184 188 190 240 286 303 305 745 750 805 806 824 832", "atoms_Å": "Os 0.000 0.000 0.000; F 0.662 -1.208 -1.155; F 1.187 1.184 -0.563; F -0.662 1.208 1.155; F 1.161 -0.567 1.251; F -1.187 -1.184 0.563; F -1.159 0.567 -1.252"}}, {"species": "OsF6⁻", "spin": "quartet", "⟨S²⟩_in_ωB97M-V": 3.76, "spins_relaxed": ["doublet", "quartet"], "starts_relaxed": {"by the learned potential": 32, "by DFT": 12}, "in_ωB97X-D3(BJ)": {"parts": [{"part": "Os", "count": 1, "Hirshfeld_charge_e": 0.64, "Hirshfeld_spin": 2.23}, {"part": "F", "count": 6, "distances_Å": {"Os–F": 1.889}, "Hirshfeld_charge_e": -0.27, "Hirshfeld_spin": 0.13}], "angles_degrees": {"F–Os–F": [90, 180]}, "zero_point_energy_eV": 0.368, "harmonic_wavenumbers_cm⁻¹": "202 202 204 240 242 242 268 268 269 607 607 634 634 634 688", "atoms_Å": "Os 0.000 0.000 0.000; F 0.652 -1.249 -1.257; F 1.240 1.279 -0.627; F -0.651 1.251 1.256; F 1.266 -0.608 1.262; F -1.240 -1.279 0.628; F -1.267 0.607 -1.262"}}], "notes_on_the_results": {"doubts": ["ωB97M-V lies 0.33 eV outside the other functionals' range for the anion's vertical detachment energy (and over 0.3 eV for the vertical ionisation energy), so the main value is unsure. In smaller compounds of transition metals where it did so, CCSD(T) usually lay towards the others."]}, "run_times": ["search over shapes, conformers and spins, with the learned potential OrbMol-v2, 2 runs (6 to 7 atoms): 22 to 25 s each on 4 vCPUs (AMD EPYC).", "ωB97X-D3(BJ) relaxations of a neutral species, with its vibrations, and its single points in four functionals and with spin–orbit coupling, and its ions at that structure, its Hartree–Fock orbitals and its dipole in small fields, in PySCF, 2 runs (6 to 7 atoms): 1,316 to 2,053 s each on 8 vCPUs (AMD EPYC).", "search over the ions' shapes, conformers and spins, with the learned potential OrbMol-v2, 2 runs (6 to 7 atoms): 26 to 35 s each on 4 vCPUs (AMD EPYC).", "ωB97X-D3(BJ) relaxations of a cation, with its vibrations, and its single points in four functionals and with spin–orbit coupling, in PySCF, 2 runs (6 to 7 atoms): 1,192 to 1,365 s each on 8 vCPUs (AMD EPYC).", "ωB97X-D3(BJ) relaxations of an anion, with its vibrations, and its single points in four functionals and with spin–orbit coupling, in PySCF, 2 runs (6 to 7 atoms): 1,547 to 1,649 s each on 8 vCPUs (AMD EPYC).", "ωB97X-D3(BJ) relaxations of a neutral species, with its vibrations, and its single points in four functionals and with spin–orbit coupling, and its ions at that structure, its Hartree–Fock orbitals and its dipole in small fields, in PySCF (1 atoms): 14 s on 4 vCPUs (AMD EPYC).", "ωB97X-D3(BJ) relaxations of a cation, with its vibrations, and its single points in four functionals and with spin–orbit coupling, in PySCF (1 atoms): 10 s on 4 vCPUs (AMD EPYC).", "ωB97X-D3(BJ) relaxations of an anion, with its vibrations, and its single points in four functionals and with spin–orbit coupling, in PySCF (1 atoms): 13 s on 4 vCPUs (AMD EPYC)."]}